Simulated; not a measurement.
{"formula": "AgCu2GaTe4", "space_group": "I-42m", "property": "orbital make-up of the electronic states", "method": {"name": "r²SCAN+rVV10, with Löwdin's projections of the states", "program": "our DFT code", "known_error": "In our tests on 61 crystals, our DFT code and VASP agreed within 0.05 eV on a centre and 1 point on a share nine times in ten, but another choice of orbitals often changes a share by 10 to 60% of itself, and typically moves a centre by 0.1 eV, or by 0.3 for an early metal's d and 0.7 for a metal's p."}, "notes": ["Our DFT code projects the states on free atoms' orbitals, made orthogonal by Löwdin's method, and our own script averages over energy, so counts and shares are approximate.", "A shell's centre is the mean energy of the middle 80% of its filled states, over all its element's atoms, and its marks are the means around their 10% and 90% points. Its count includes its share of the bonds, so a formally empty shell has one too.", "Energies are from the Fermi level, and states are counted down to −12 eV, or −17 for Ga 4s, Ga 4p, Te 5s and Te 5p. A shell may have gaps between its marks, so its centre is a mean and needn't be a level. Weight in a distant band can pull a mark far out, and the centre too.", "Densities of states are of both spins, and are converged to about 5%, except beside narrow peaks and in dips. Those at the Fermi level are averaged over about 0.1 eV, so beside a steep edge they take in its tail.", "The rest of the states lies in shells that aren't named, such as most elements' outer s, or in no orbital, as between the atoms. Most metals' empty p shells aren't projected on, so their neighbours' counts and shares take in part of that weight.", "These states are calculated without spin–orbit coupling, which would split Te 5p."], "structure": {"cell": {"a": 6.068, "c": 11.768}, "sites": [["Ag", "2a", 0, 0, 0], ["Cu", "4d", 0, 0.5, 0.25], ["Ga", "2b", 0, 0, 0.5], ["Te", "8i", 0.2434, 0.2434, 0.365]], "relaxed_in": "r²SCAN+rVV10", "starting_structure": "a calculated one from the Alexandria database"}, "values": {"filled_shells": {"Ag 4d": {"electrons_per_atom": 9.8, "centre_eV": -4.27, "lower_mark_eV": -4.9, "upper_mark_eV": -2.5}, "Cu 3d": {"electrons_per_atom": 9.7, "centre_eV": -2.57, "lower_mark_eV": -3.6, "upper_mark_eV": -1.3}, "Ga 4s": {"electrons_per_atom": 1.2, "centre_eV": -7.08, "lower_mark_eV": -12.0, "upper_mark_eV": -3.3}, "Ga 4p": {"electrons_per_atom": 1.9, "centre_eV": null, "lower_mark_eV": null, "upper_mark_eV": -1.2}, "Te 5s": {"electrons_per_atom": 1.8, "centre_eV": -11.34, "lower_mark_eV": -12.1, "upper_mark_eV": -7.3}, "Te 5p": {"electrons_per_atom": 4.5, "centre_eV": -2.79, "lower_mark_eV": -5.2, "upper_mark_eV": -0.5}}, "states_at_the_fermi_level_per_eV_per_atom": 0.61, "mean_states_per_eV_per_atom_in_ranges_from_the_fermi_level": {"−1.5 to 0 eV": 0.78, "−0.3 to 0 eV": 0.59, "0 to 0.3 eV": 0.55, "0 to 1.5 eV": 0.17}, "shares_at_the_fermi_level_percent": {"Te 5p": 69, "Cu 3d": 18, "Ag 4d": 5, "Ga 4p": 2, "Te 5s": 1, "the rest": 4}, "states_at_the_fermi_level_per_eV_per_atom_of_its_element": {"Ag 4d": 0.25, "Cu 3d": 0.45, "Ga 4s": 0.016, "Ga 4p": 0.089, "Te 5s": 0.012, "Te 5p": 0.85}}, "ground_state": {"method": "r²SCAN+rVV10", "program": "our DFT code", "energy_above_hull_meV_per_atom": 36, "magnetic_order": "none"}, "notes_on_the_results": {"notes": ["Part of Ga 4p lies far down, among the s bands, which pull its lower mark down to −11.4 eV, and can pull its centre too, which comes out at −4.84 eV, so neither is given as a value.", "Within 1.5 eV of the Fermi level the density of states, per eV and atom and averaged over about 0.1 eV, is highest (1.13) at −1.35 eV. Within 1.5 eV of the Fermi level it is lowest (0.000) at +1.40 eV."]}, "run_times": {"this_property": ["Our DFT code, r²SCAN+rVV10 single point with density of states (8 atoms, 7×7×7 k-mesh, 12×12×12 k-mesh for the density of states): 27 s on 16 vCPUs (AMD EPYC)."]}}